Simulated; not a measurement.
{"material": "amorphous Ti₀.₆Hf₀.₄O₂ on Ge", "family": "amorphous insulators on silicon, germanium and other cubic channels", "design": {"channel": "Ge", "host": "Ti", "guest": "Hf", "share": 0.4, "nitrogen": 0}, "what": "one periodic stack of amorphous Ti₀.₆Hf₀.₄O₂ and Ge(001), with two interfaces", "formula": "Hf16Ti24Ge88O96", "method": "A stack is periodic, with two abrupt interfaces on Ge(001), and has no native oxide, interlayer, hydrogen or fixed charge. The insulator has just enough extra anions to take the electrons of the faces' cut bonds. The insulator was melted and quenched between the faces by the learned potential PET-MAD, with every mass set to 25 u, under restraints that keep the channel whole, its back bonds free of anions, the anions apart and the film unpolarised. Then r²SCAN relaxed it for up to about eight steps at one k-point, with the channel's inner planes held, and lined up the two sides by the potentials at their atoms. The insulator's edges are medians over 6 cells of the glass alone, which PET-MAD quenched and r²SCAN relaxed. They are from PBE0 with 1/ε∞ of exact exchange, in one snapshot of PET-MAD's zero-point and 300 K vibrations. The channel's edges are HSE06's at r²SCAN's lattice, with the valence edge raised as spin–orbit coupling raises r²SCAN's. The code is our DFT code, but for the channel's lattice and spin–orbit shift and the glass's ε∞, which are VASP's.", "check_against_measurements": {"summary": "This method failed its check, against internal photoemission from one group on 12 channels and photoemission from seven groups on silicon. Between channels, a change in the insulator's conduction edge over the channel's valence edge was 0.68 eV off (root mean square), where 0.5 was allowed and predicting no change gives 0.70. A change of insulator was 0.69 eV off for electrons, against 0.64, and 0.87 for holes, against 0.92. Without silica, both were about twice as far off as predicting no change. Against internal photoemission, the conduction edges of insulators other than silica lay 0.5 eV too low on silicon, on average, and 0.5 eV too high on germanium. Barriers for holes were 0.7 eV too high on average, and Al₂O₃'s and HfO₂'s on silicon 0.9 to 2.3 eV too high. Nine of the alloy channels weren't compared, SiGe among them. The channel's gap, which the barrier for electrons subtracts, is unchecked, as are the density, the permittivity and the bonds.", "properties": {}}, "caveats": ["The potential feels no long-range field, and it sets where the ions near the interface end up, and so the interface's dipole. Melting eight pairs again in r²SCAN moved their mean barriers by up to 0.7 eV, and the standard errors leave that out.", "A stack has a gap if r²SCAN gives it over 0.3 eV at its one k-point. The others are averaged in, and the mean is unsound if they are the majority.", "By our own rule, a cell is partly crystallised if its cations' strongest Bragg peak is over half a perfect crystal's. Glassy ones have 0.15 to 0.4 of it, and some lie between.", "The hybrid's gaps of these glasses can miss those of real films by about 2 eV either way. Silica's is 9.9 eV against a measured 8.9 (Afanas'ev and Stesmans, 2000)."], "this_stack": {"electron_barrier_ev": 1.899, "hole_barrier_ev": 2.399, "r2scan_gap_at_one_k_point_ev": 0.507}, "mean_of_all_stacks": {"electron_barrier_ev": 1.535, "hole_barrier_ev": 2.761, "percent_with_a_gap": 100.0}, "partly_crystallised": false, "strongest_bragg_peak_of_the_cations": 0.23, "mean_atom_of_the_channel_faces": {"bonds_to_insulator_anions": 2.0, "bonds_to_insulator_cations": 0.062, "bonds_along_the_face": 0.0, "share_with_under_four_bonds": 0.062}, "largest_force_left_ev_angstrom": 0.144, "quench_ps": 14.1, "structure_from_learned_potential": {"lattice_angstrom": [[11.361, 0.0, 0.0], [0.0, 11.361, 0.0], [0.0, 0.0, 30.936]], "sites_fractional": [["Ge", 0.961, 0.0201, 0.4804], ["Ge", 0.2829, 0.2912, 0.4482], ["Ge", 0.9849, 0.4912, 0.4747], ["Ge", 0.2558, 0.7949, 0.4696], ["Ge", 0.4803, 0.9979, 0.4643], ["Ge", 0.7731, 0.2716, 0.4607], ["Ge", 0.4987, 0.5068, 0.4502], ["Ge", 0.7217, 0.6978, 0.4616], ["Ge", 0.1146, 0.3929, 0.4142], ["Ge", 0.379, 0.1256, 0.4111], ["Ge", 0.1055, 0.8944, 0.4208], ["Ge", 0.3605, 0.6429, 0.4162], ["Ge", 0.6287, 0.3721, 0.4116], ["Ge", 0.8782, 0.1242, 0.4142], ["Ge", 0.626, 0.8715, 0.4212], ["Ge", 0.8775, 0.6094, 0.4149], ["Ge", 0.0038, 0.2507, 0.3686], ["Ge", 0.2441, 0.9976, 0.3693], ["Ge", 0.9985, 0.7512, 0.3715], ["Ge", 0.2486, 0.5067, 0.3683], ["Ge", 0.5033, 0.249, 0.3665], ["Ge", 0.7474, 0.997, 0.3709], ["Ge", 0.5, 0.7562, 0.3702], ["Ge", 0.7506, 0.4989, 0.3664], ["Ge", 0.125, 0.125, 0.3213], ["Ge", 0.375, 0.375, 0.3213], ["Ge", 0.125, 0.625, 0.3213], ["Ge", 0.375, 0.875, 0.3213], ["Ge", 0.625, 0.125, 0.3213], ["Ge", 0.875, 0.375, 0.3213], ["Ge", 0.625, 0.625, 0.3213], ["Ge", 0.875, 0.875, 0.3213], ["Ge", 0.0, 0.0, 0.2754], ["Ge", 0.25, 0.25, 0.2754], ["Ge", 0.0, 0.5, 0.2754], ["Ge", 0.25, 0.75, 0.2754], ["Ge", 0.5, 0.0, 0.2754], ["Ge", 0.75, 0.25, 0.2754], ["Ge", 0.5, 0.5, 0.2754], ["Ge", 0.75, 0.75, 0.2754], ["Ge", 0.125, 0.375, 0.2295], ["Ge", 0.375, 0.125, 0.2295], ["Ge", 0.125, 0.875, 0.2295], ["Ge", 0.375, 0.625, 0.2295], ["Ge", 0.625, 0.375, 0.2295], ["Ge", 0.875, 0.125, 0.2295], ["Ge", 0.625, 0.875, 0.2295], ["Ge", 0.875, 0.625, 0.2295], ["Ge", 0.0, 0.25, 0.1836], ["Ge", 0.25, 0.0, 0.1836], ["Ge", 0.0, 0.75, 0.1836], ["Ge", 0.25, 0.5, 0.1836], ["Ge", 0.5, 0.25, 0.1836], ["Ge", 0.75, 0.0, 0.1836], ["Ge", 0.5, 0.75, 0.1836], ["Ge", 0.75, 0.5, 0.1836], ["Ge", 0.125, 0.125, 0.1377], ["Ge", 0.375, 0.375, 0.1377], ["Ge", 0.125, 0.625, 0.1377], ["Ge", 0.375, 0.875, 0.1377], ["Ge", 0.625, 0.125, 0.1377], ["Ge", 0.875, 0.375, 0.1377], ["Ge", 0.625, 0.625, 0.1377], ["Ge", 0.875, 0.875, 0.1377], ["Ge", 0.9992, 0.9968, 0.0916], ["Ge", 0.2538, 0.2508, 0.0932], ["Ge", 0.994, 0.5033, 0.0925], ["Ge", 0.257, 0.7458, 0.0903], ["Ge", 0.5041, 0.9919, 0.092], ["Ge", 0.7529, 0.2487, 0.0892], ["Ge", 0.5029, 0.494, 0.0903], ["Ge", 0.7516, 0.75, 0.0893], ["Ge", 0.1278, 0.3823, 0.0515], ["Ge", 0.382, 0.1231, 0.0505], ["Ge", 0.1263, 0.8714, 0.0476], ["Ge", 0.3756, 0.611, 0.0431], ["Ge", 0.6316, 0.3764, 0.0419], ["Ge", 0.8706, 0.1115, 0.0436], ["Ge", 0.6237, 0.8694, 0.0418], ["Ge", 0.874, 0.6227, 0.0429], ["Ge", 0.0224, 0.2366, 0.0103], ["Ge", 0.2363, 0.0207, 0.0072], ["Ge", 0.0241, 0.7291, 0.0012], ["Ge", 0.2228, 0.5094, 0.9979], ["Ge", 0.5235, 0.2215, 0.0035], ["Ge", 0.7285, 0.0073, 0.9928], ["Ge", 0.523, 0.7129, 0.9987], ["Ge", 0.7422, 0.5129, 0.9923], ["O", 0.9969, 0.2855, 0.9565], ["Hf", 0.4084, 0.1075, 0.5746], ["O", 0.2946, 0.75, 0.798], ["O", 0.5855, 0.0214, 0.6673], ["O", 0.5608, 0.4891, 0.6258], ["O", 0.417, 0.2938, 0.5643], ["Hf", 0.7241, 0.7623, 0.6551], ["Ti", 0.4396, 0.5066, 0.6614], ["O", 0.5755, 0.4821, 0.7064], ["O", 0.818, 0.4524, 0.9481], ["O", 0.2898, 0.1276, 0.7152], ["O", 0.3456, 0.8833, 0.6806], ["O", 0.968, 0.8528, 0.593], ["O", 0.6049, 0.5964, 0.4789], ["Ti", 0.8966, 0.0944, 0.7428], ["O", 0.0752, 0.0143, 0.9188], ["Hf", 0.1345, 0.9005, 0.5715], ["O", 0.701, 0.5983, 0.7781], ["O", 0.3626, 0.6543, 0.8748], ["O", 0.6918, 0.0852, 0.845], ["O", 0.3876, 0.2942, 0.7814], ["Hf", 0.959, 0.989, 0.6394], ["Ti", 0.6728, 0.0817, 0.5388], ["O", 0.0743, 0.3214, 0.6567], ["O", 0.8641, 0.9899, 0.8719], ["O", 0.1572, 0.5877, 0.7963], ["O", 0.9649, 0.0579, 0.7996], ["O", 0.7916, 0.5962, 0.8532], ["O", 0.504, 0.0835, 0.5119], ["O", 0.8038, 0.7371, 0.5068], ["O", 0.0334, 0.1499, 0.4981], ["O", 0.533, 0.7406, 0.7983], ["O", 0.4108, 0.647, 0.6996], ["O", 0.7252, 0.3079, 0.639], ["Hf", 0.9112, 0.8873, 0.8126], ["O", 0.5195, 0.241, 0.7077], ["Hf", 0.7109, 0.1311, 0.6383], ["O", 0.8002, 0.3868, 0.7088], ["O", 0.5317, 0.9704, 0.9215], ["O", 0.6047, 0.7522, 0.8877], ["Ti", 0.1532, 0.7454, 0.7623], ["O", 0.8982, 0.1562, 0.6446], ["Ti", 0.3155, 0.6707, 0.5676], ["O", 0.433, 0.2562, 0.9598], ["O", 0.3294, 0.3901, 0.6581], ["O", 0.1791, 0.3101, 0.5747], ["O", 0.2857, 0.5289, 0.5448], ["O", 0.0105, 0.0098, 0.7075], ["Ti", 0.1292, 0.1619, 0.5455], ["O", 0.2409, 0.4199, 0.9528], ["O", 0.6205, 0.7848, 0.7134], ["O", 0.2437, 0.042, 0.547], ["O", 0.9798, 0.2279, 0.7258], ["O", 0.5652, 0.54, 0.8556], ["Ti", 0.691, 0.4589, 0.6618], ["O", 0.2808, 0.4435, 0.8435], ["O", 0.3017, 0.9599, 0.9619], ["Hf", 0.3751, 0.9112, 0.8063], ["Hf", 0.2812, 0.2348, 0.8321], ["Hf", 0.4911, 0.4033, 0.8202], ["O", 0.6396, 0.1337, 0.9823], ["O", 0.7712, 0.9508, 0.9424], ["Hf", 0.6777, 0.2758, 0.7377], ["O", 0.9771, 0.2131, 0.8846], ["O", 0.2401, 0.2513, 0.5014], ["Ti", 0.9254, 0.29, 0.6785], ["Ti", 0.3973, 0.8927, 0.9216], ["O", 0.0128, 0.9068, 0.5166], ["Ti", 0.0966, 0.1702, 0.9219], ["Hf", 0.195, 0.9894, 0.7017], ["Ti", 0.5522, 0.8288, 0.5782], ["O", 0.0448, 0.0746, 0.582], ["O", 0.5488, 0.7989, 0.6397], ["Hf", 0.8521, 0.1604, 0.8397], ["O", 0.0046, 0.783, 0.7737], ["Ti", 0.9132, 0.3721, 0.9071], ["O", 0.8141, 0.0052, 0.5026], ["Hf", 0.5503, 0.6418, 0.7462], ["Ti", 0.4264, 0.165, 0.7448], ["Ti", 0.2941, 0.7313, 0.6647], ["Ti", 0.63, 0.0118, 0.7895], ["Ti", 0.5135, 0.902, 0.69], ["O", 0.5887, 0.1389, 0.5875], ["O", 0.3765, 0.8902, 0.4801], ["O", 0.3468, 0.608, 0.6256], ["O", 0.71, 0.2153, 0.5082], ["O", 0.7506, 0.8292, 0.8327], ["O", 0.1402, 0.1402, 0.9875], ["O", 0.958, 0.4592, 0.7927], ["O", 0.4628, 0.7128, 0.5542], ["O", 0.4839, 0.9704, 0.7495], ["O", 0.8133, 0.2205, 0.7813], ["O", 0.1348, 0.9519, 0.6408], ["Hf", 0.8298, 0.8678, 0.5482], ["O", 0.8268, 0.8974, 0.665], ["O", 0.7849, 0.0334, 0.5877], ["O", 0.006, 0.8219, 0.8639], ["O", 0.4432, 0.744, 0.9502], ["O", 0.8696, 0.3819, 0.4797], ["O", 0.5385, 0.9444, 0.8321], ["O", 0.4346, 0.2941, 0.8676], ["O", 0.7604, 0.1407, 0.7069], ["O", 0.5798, 0.1562, 0.7772], ["O", 0.1271, 0.2942, 0.812], ["O", 0.8084, 0.3374, 0.8621], ["Ti", 0.2226, 0.2914, 0.6343], ["O", 0.6405, 0.9148, 0.5365], ["O", 0.9674, 0.8014, 0.9567], ["Ti", 0.0913, 0.4458, 0.8231], ["O", 0.6443, 0.3767, 0.7925], ["Ti", 0.4961, 0.6225, 0.9019], ["O", 0.4432, 0.9416, 0.5873], ["O", 0.4257, 0.5388, 0.7838], ["O", 0.7726, 0.5945, 0.6588], ["O", 0.1742, 0.7166, 0.7029], ["O", 0.2988, 0.1544, 0.6245], ["Ti", 0.368, 0.355, 0.9217], ["Hf", 0.7954, 0.4697, 0.8117], ["Hf", 0.6712, 0.9344, 0.8831], ["O", 0.6332, 0.6185, 0.9737], ["O", 0.2276, 0.7725, 0.6067], ["O", 0.3903, 0.3987, 0.4762], ["O", 0.4591, 0.4819, 0.9297], ["O", 0.2311, 0.222, 0.8974], ["O", 0.0219, 0.4539, 0.8795], ["O", 0.2102, 0.9051, 0.7576], ["O", 0.3254, 0.0822, 0.8061], ["Ti", 0.3103, 0.5963, 0.8213], ["O", 0.2196, 0.7703, 0.5259], ["O", 0.3325, 0.9015, 0.8699], ["Ti", 0.9636, 0.9025, 0.9097], ["Ti", 0.3105, 0.3703, 0.5371], ["Ti", 0.6652, 0.6879, 0.8338], ["O", 0.7803, 0.9722, 0.7682], ["O", 0.1251, 0.6227, 0.9812], ["O", 0.7222, 0.7771, 0.5911]]}, "structure_after_r2scan": {"lattice_angstrom": [[11.361, 0.0, 0.0], [0.0, 11.361, 0.0], [0.0, 0.0, 30.936]], "sites_fractional": [["Ge", 0.9613, 0.0238, 0.4807], ["Ge", 0.2834, 0.2927, 0.4481], ["Ge", 0.9825, 0.4907, 0.4764], ["Ge", 0.2574, 0.7947, 0.469], ["Ge", 0.48, 0.0002, 0.4634], ["Ge", 0.7715, 0.2716, 0.4602], ["Ge", 0.4994, 0.5076, 0.4499], ["Ge", 0.7208, 0.7005, 0.4603], ["Ge", 0.1141, 0.3946, 0.4156], ["Ge", 0.379, 0.1282, 0.411], ["Ge", 0.1097, 0.8883, 0.4175], ["Ge", 0.3606, 0.6417, 0.4144], ["Ge", 0.629, 0.3724, 0.4102], ["Ge", 0.8792, 0.1246, 0.4128], ["Ge", 0.6258, 0.8745, 0.4215], ["Ge", 0.8789, 0.6102, 0.4156], ["Ge", 0.0065, 0.2532, 0.3688], ["Ge", 0.2454, 0.9993, 0.3691], ["Ge", 0.9963, 0.7488, 0.3703], ["Ge", 0.2468, 0.5043, 0.368], ["Ge", 0.5032, 0.2493, 0.3657], ["Ge", 0.7478, 0.9966, 0.3701], ["Ge", 0.5003, 0.7579, 0.3703], ["Ge", 0.7533, 0.5008, 0.3666], ["Ge", 0.125, 0.125, 0.3213], ["Ge", 0.375, 0.375, 0.3213], ["Ge", 0.125, 0.625, 0.3213], ["Ge", 0.375, 0.875, 0.3213], ["Ge", 0.625, 0.125, 0.3213], ["Ge", 0.875, 0.375, 0.3213], ["Ge", 0.625, 0.625, 0.3213], ["Ge", 0.875, 0.875, 0.3213], ["Ge", 0.0, 0.0, 0.2754], ["Ge", 0.25, 0.25, 0.2754], ["Ge", 0.0, 0.5, 0.2754], ["Ge", 0.25, 0.75, 0.2754], ["Ge", 0.5, 0.0, 0.2754], ["Ge", 0.75, 0.25, 0.2754], ["Ge", 0.5, 0.5, 0.2754], ["Ge", 0.75, 0.75, 0.2754], ["Ge", 0.125, 0.375, 0.2295], ["Ge", 0.375, 0.125, 0.2295], ["Ge", 0.125, 0.875, 0.2295], ["Ge", 0.375, 0.625, 0.2295], ["Ge", 0.625, 0.375, 0.2295], ["Ge", 0.875, 0.125, 0.2295], ["Ge", 0.625, 0.875, 0.2295], ["Ge", 0.875, 0.625, 0.2295], ["Ge", 0.0, 0.25, 0.1836], ["Ge", 0.25, 0.0, 0.1836], ["Ge", 0.0, 0.75, 0.1836], ["Ge", 0.25, 0.5, 0.1836], ["Ge", 0.5, 0.25, 0.1836], ["Ge", 0.75, 0.0, 0.1836], ["Ge", 0.5, 0.75, 0.1836], ["Ge", 0.75, 0.5, 0.1836], ["Ge", 0.125, 0.125, 0.1377], ["Ge", 0.375, 0.375, 0.1377], ["Ge", 0.125, 0.625, 0.1377], ["Ge", 0.375, 0.875, 0.1377], ["Ge", 0.625, 0.125, 0.1377], ["Ge", 0.875, 0.375, 0.1377], ["Ge", 0.625, 0.625, 0.1377], ["Ge", 0.875, 0.875, 0.1377], ["Ge", 0.9986, 0.9973, 0.0914], ["Ge", 0.2522, 0.2519, 0.0937], ["Ge", 0.9935, 0.5047, 0.0922], ["Ge", 0.2554, 0.7471, 0.0903], ["Ge", 0.5019, 0.9932, 0.0923], ["Ge", 0.7525, 0.2487, 0.0895], ["Ge", 0.5022, 0.4955, 0.0905], ["Ge", 0.7515, 0.7498, 0.0893], ["Ge", 0.1265, 0.3822, 0.051], ["Ge", 0.3783, 0.1243, 0.0504], ["Ge", 0.1244, 0.8718, 0.0464], ["Ge", 0.3742, 0.6124, 0.0428], ["Ge", 0.631, 0.3774, 0.0421], ["Ge", 0.8702, 0.1131, 0.0426], ["Ge", 0.621, 0.8693, 0.0422], ["Ge", 0.8751, 0.6253, 0.0411], ["Ge", 0.0214, 0.2381, 0.0096], ["Ge", 0.2354, 0.0209, 0.0069], ["Ge", 0.0243, 0.7323, 0.9979], ["Ge", 0.221, 0.5102, 0.9981], ["Ge", 0.5203, 0.2237, 0.0048], ["Ge", 0.7224, 0.0094, 0.9944], ["Ge", 0.522, 0.7126, 0.9982], ["Ge", 0.7424, 0.5125, 0.9919], ["O", 0.999, 0.2895, 0.9559], ["Hf", 0.4085, 0.1098, 0.574], ["O", 0.3016, 0.75, 0.7926], ["O", 0.5894, 0.0183, 0.6664], ["O", 0.5583, 0.4742, 0.6259], ["O", 0.4165, 0.2969, 0.5648], ["Hf", 0.7237, 0.7611, 0.6544], ["Ti", 0.4391, 0.503, 0.6614], ["O", 0.5718, 0.4838, 0.7056], ["O", 0.8144, 0.4517, 0.9466], ["O", 0.292, 0.1265, 0.7144], ["O", 0.3473, 0.8829, 0.68], ["O", 0.9707, 0.8532, 0.5911], ["O", 0.6048, 0.5988, 0.4773], ["Ti", 0.8999, 0.0973, 0.7421], ["O", 0.0975, 0.0176, 0.9125], ["Hf", 0.1376, 0.9004, 0.5708], ["O", 0.7021, 0.5938, 0.7769], ["O", 0.3581, 0.6519, 0.873], ["O", 0.7006, 0.0754, 0.846], ["O", 0.3871, 0.2949, 0.7803], ["Hf", 0.9624, 0.9847, 0.6392], ["Ti", 0.6726, 0.0797, 0.5381], ["O", 0.0642, 0.3199, 0.6536], ["O", 0.8778, 0.9782, 0.8733], ["O", 0.1523, 0.5959, 0.7959], ["O", 0.9656, 0.0543, 0.7985], ["O", 0.7947, 0.5874, 0.8516], ["O", 0.5012, 0.0839, 0.5117], ["O", 0.8038, 0.7387, 0.5055], ["O", 0.0351, 0.1534, 0.4974], ["O", 0.54, 0.738, 0.7982], ["O", 0.412, 0.6479, 0.6985], ["O", 0.7412, 0.3075, 0.6383], ["Hf", 0.9122, 0.8832, 0.8098], ["O", 0.5215, 0.2368, 0.7079], ["Hf", 0.7123, 0.1292, 0.637], ["O", 0.7918, 0.3858, 0.7098], ["O", 0.5256, 0.9699, 0.9185], ["O", 0.6055, 0.7486, 0.8873], ["Ti", 0.1509, 0.7482, 0.7603], ["O", 0.8982, 0.1495, 0.6431], ["Ti", 0.3192, 0.6704, 0.5674], ["O", 0.4338, 0.2542, 0.9592], ["O", 0.3218, 0.392, 0.6583], ["O", 0.1774, 0.3128, 0.5736], ["O", 0.2867, 0.5305, 0.543], ["O", 0.0142, 0.0123, 0.706], ["Ti", 0.1302, 0.1627, 0.5452], ["O", 0.2409, 0.4196, 0.9532], ["O", 0.6217, 0.7834, 0.7124], ["O", 0.245, 0.0423, 0.5463], ["O", 0.9751, 0.2304, 0.7239], ["O", 0.5634, 0.5407, 0.855], ["Ti", 0.6906, 0.4557, 0.6621], ["O", 0.2746, 0.4429, 0.8375], ["O", 0.2998, 0.9602, 0.9612], ["Hf", 0.3736, 0.913, 0.8062], ["Hf", 0.2786, 0.2395, 0.8309], ["Hf", 0.4887, 0.4072, 0.8188], ["O", 0.6331, 0.1342, 0.9835], ["O", 0.7543, 0.9515, 0.9437], ["Hf", 0.677, 0.2697, 0.7391], ["O", 0.9754, 0.2097, 0.886], ["O", 0.2454, 0.2495, 0.5014], ["Ti", 0.9152, 0.2876, 0.6754], ["Ti", 0.3936, 0.8915, 0.9207], ["O", 0.0157, 0.9081, 0.5145], ["Ti", 0.1008, 0.1727, 0.9218], ["Hf", 0.1974, 0.989, 0.7007], ["Ti", 0.5533, 0.8309, 0.5778], ["O", 0.0455, 0.0742, 0.581], ["O", 0.5484, 0.7969, 0.6388], ["Hf", 0.8563, 0.1547, 0.84], ["O", 0.9986, 0.7841, 0.7676], ["Ti", 0.9126, 0.3711, 0.9061], ["O", 0.815, 0.0069, 0.5023], ["Hf", 0.5516, 0.6411, 0.7457], ["Ti", 0.4257, 0.1632, 0.7455], ["Ti", 0.2978, 0.7308, 0.6639], ["Ti", 0.6319, 0.0071, 0.7903], ["Ti", 0.515, 0.9015, 0.69], ["O", 0.5896, 0.1415, 0.587], ["O", 0.3781, 0.8887, 0.4763], ["O", 0.3529, 0.6079, 0.6243], ["O", 0.7066, 0.2137, 0.5067], ["O", 0.756, 0.8234, 0.8336], ["O", 0.1368, 0.1386, 0.9863], ["O", 0.9604, 0.4603, 0.7895], ["O", 0.4651, 0.7155, 0.5528], ["O", 0.4841, 0.9672, 0.7489], ["O", 0.814, 0.2169, 0.7816], ["O", 0.1384, 0.9502, 0.6394], ["Hf", 0.8312, 0.8681, 0.5472], ["O", 0.83, 0.8925, 0.6642], ["O", 0.7821, 0.0314, 0.5864], ["O", 0.0332, 0.8227, 0.8546], ["O", 0.4428, 0.7433, 0.9492], ["O", 0.8653, 0.3825, 0.4784], ["O", 0.5387, 0.9411, 0.8318], ["O", 0.4299, 0.3031, 0.8668], ["O", 0.7625, 0.1409, 0.7056], ["O", 0.5788, 0.1514, 0.7786], ["O", 0.1209, 0.2911, 0.812], ["O", 0.8117, 0.3331, 0.8601], ["Ti", 0.2164, 0.2933, 0.6334], ["O", 0.6404, 0.9152, 0.5346], ["O", 0.978, 0.8037, 0.9509], ["Ti", 0.0905, 0.446, 0.8217], ["O", 0.6422, 0.3741, 0.7924], ["Ti", 0.4914, 0.6218, 0.9011], ["O", 0.445, 0.9449, 0.5872], ["O", 0.4246, 0.5406, 0.782], ["O", 0.7688, 0.5922, 0.6572], ["O", 0.176, 0.7185, 0.7018], ["O", 0.2945, 0.1574, 0.6232], ["Ti", 0.3674, 0.354, 0.9226], ["Hf", 0.798, 0.4642, 0.8093], ["Hf", 0.6721, 0.9264, 0.885], ["O", 0.6332, 0.619, 0.9741], ["O", 0.2314, 0.772, 0.6055], ["O", 0.3912, 0.4, 0.4753], ["O", 0.4577, 0.484, 0.9301], ["O", 0.2315, 0.2306, 0.8965], ["O", 0.022, 0.4518, 0.8778], ["O", 0.2064, 0.9086, 0.7574], ["O", 0.3273, 0.0853, 0.8054], ["Ti", 0.3064, 0.6004, 0.8188], ["O", 0.2225, 0.7715, 0.5249], ["O", 0.329, 0.8975, 0.8684], ["Ti", 0.9953, 0.8975, 0.9022], ["Ti", 0.3104, 0.3716, 0.5369], ["Ti", 0.668, 0.6825, 0.8336], ["O", 0.7803, 0.9699, 0.7676], ["O", 0.1263, 0.6241, 0.9798], ["O", 0.7225, 0.7806, 0.5904]]}, "definitions": "The barrier for holes is the channel's valence edge less the insulator's, and that for electrons is the insulator's conduction edge less the channel's. By our own rule, the glass's valence edge passes over one filled level for every 20 anions, which in oxides usually puts it 0.2 to 0.7 eV under the highest, and with nitrogen can put it further. Its conduction edge passes over up to as many empty levels that are spread over fewer than ten atoms.", "run_times": ["r²SCAN and HSE06 on the channel's crystal in our DFT code (8 atoms): 44 s on 16 vCPUs (Intel Xeon).", "melt, quench and vibrations of the glass with PET-MAD, 6 runs (105 atoms): 894 to 1,101 s each on 4 vCPUs (Intel Xeon).", "r²SCAN relaxation of the glass in our DFT code, 6 runs (105 atoms): 194 to 494 s each on 16 vCPUs (AMD EPYC).", "levels of the glass in our DFT code, once with HSE06 and twice with dielectric-dependent PBE0, 6 runs (105 atoms): 345 to 821 s each on 16 vCPUs (AMD EPYC, Intel Xeon).", "melt and quench of the insulator on the channel with PET-MAD, 10 runs (224 atoms): 819 to 1,244 s each on 16 vCPUs (AMD EPYC, Intel Xeon).", "r²SCAN relaxation of the stack in our DFT code, 10 runs (224 atoms): 231 to 688 s each on 16 vCPUs (AMD EPYC, Intel Xeon)."]}